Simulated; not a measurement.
{"formula": "HoP5", "space_group": "P2_1/m", "property": "phonon spectrum", "method": {"name": "harmonic phonons by finite displacements in r²SCAN", "program": "Our DFT code for the forces and phonopy 4.13 for the interpolation, with our own scripts for the force constants and sums", "known_error": "In our tests of r²SCAN on insulators without moments, the highest optical frequency at Γ, without any longitudinal shift, was typically 1.3% from the measured one (91 crystals) and the entropy at 298 K 1.2% (62), with nine in ten within about 6 and 4%, but one soft polar mode was 30% too low."}, "notes": ["The force constants are from frozen waves at 8 distinct wavevectors, on a superlattice that is at least 9 Å across.", "The LO–TO splitting is from Born charges and ε∞ found by perturbation theory in our DFT code with r²SCAN.", "On a superlattice under 10 Å across the displacements may be off by 5% or more, since it has few of the long waves on which they rest.", "The sums over the modes are given whether or not the crystal survives to each temperature, and leave out anharmonicity and thermal expansion.", "The sums also lack the part of the 4f electrons that are held in the core.", "An instability between the calculated wavevectors could be missed, as could a weak one to a uniform strain.", "The Debye temperature is that of a Debye spectrum with the same mean frequency, and can lie far from the usual one, which rests on the sound waves.", "The dispersion's lines are in the reciprocal axes of the conventional cell, and run from Γ up to the wave that doubles the primitive cell. A point with * is interpolated, which is least sure for the lowest branches, and can make a real mode imaginary. At ζ = 0 the longitudinal modes have their shift for that direction. On a superlattice under 10 Å across, a low mode with * can be off by half or more, as one was in our test of HfVGe.", "Wavevectors q are in the reciprocal axes of the conventional cell.", "Our tests of these vibrations against measurement had no crystal with a partly filled 4f shell in the core.", "The remaining notes are on the crystal's structure and ground state.", "Ho is calculated as trivalent, with its 4f electrons held in the core, so their moment and levels are left out. Its PAW file is pslibrary's, regenerated with an added f projector that was set by agreement with VASP."], "caution": "The crystal's structure or ground state is in some doubt; see the notes after the results.", "structure": {"cell": {"a": 4.945, "b": 9.382, "c": 5.342, "beta": 102.37}, "sites": [["Ho", "2e", 0.0028, 0.25, 0.3474], ["P", "2e", 0.278, 0.25, 0.893], ["P", "4f", 0.2866, 0.5289, 0.4037], ["P", "4f", 0.3842, 0.5924, 0.0445]], "relaxed_in": "r²SCAN", "starting_structure": "a calculated one from the Materials Project"}, "values": {"has_imaginary_modes": false, "highest_frequency_cm-1": 508, "optical_frequencies_at_gamma_cm-1": [79, 91, 115, 119, 128, 130, 148, 148, 150, 182, 206, 208, 220, 223, 225, 258, 260, 275, 276, 294, 303, 405, 424, 436, 441, 443, 447, 467, 474, 477, 479, 484, 508], "frequencies_at_zone_boundary_cm-1": {"q = (0, 1/2, 0)": [51, 51, 57, 57, 91, 91, 124, 124, 139, 139, 170, 170, 182, 182, 212, 212, 241, 241, 247, 247, 274, 274, 298, 298, 418, 418, 439, 439, 444, 444, 472, 472, 478, 478, 494, 494], "q = (0, 0, 1/2)": [71, 79, 87, 90, 114, 117, 124, 132, 134, 138, 148, 174, 184, 189, 192, 220, 238, 245, 250, 251, 281, 285, 293, 298, 408, 420, 431, 444, 446, 448, 466, 477, 477, 483, 484, 494], "q = (1/2, 0, 0)": [73, 74, 82, 86, 92, 102, 109, 113, 115, 152, 155, 166, 170, 196, 202, 210, 214, 230, 260, 268, 280, 281, 284, 314, 402, 425, 434, 440, 441, 450, 469, 478, 480, 484, 486, 505], "q = (1/2, 0, 1/2)": [73, 80, 82, 86, 94, 101, 114, 127, 147, 149, 159, 162, 189, 194, 198, 230, 231, 246, 255, 263, 265, 289, 291, 298, 409, 421, 434, 441, 441, 454, 468, 475, 476, 483, 483, 492], "q = (0, 1/2, 1/2)": [76, 76, 92, 92, 117, 117, 130, 130, 140, 140, 157, 157, 194, 194, 205, 205, 238, 238, 252, 252, 277, 277, 295, 295, 416, 416, 439, 439, 445, 445, 472, 472, 481, 481, 484, 484], "q = (1/2, 1/2, 0)": [77, 77, 88, 88, 95, 95, 110, 110, 149, 149, 165, 165, 180, 180, 195, 195, 234, 234, 252, 252, 275, 275, 303, 303, 414, 414, 438, 438, 446, 446, 474, 474, 483, 483, 492, 492], "q = (1/2, 1/2, 1/2)": [82, 82, 83, 83, 95, 95, 131, 131, 152, 152, 163, 163, 186, 186, 210, 210, 237, 237, 261, 261, 278, 278, 291, 291, 416, 416, 441, 441, 444, 444, 473, 473, 481, 481, 482, 482]}, "dispersion_cm-1": {"(ζ, 0, 0)": {"ζ = 0": [0, 0, 0, 79, 91, 115, 119, 130, 137, 148, 150, 153, 182, 206, 208, 220, 223, 225, 258, 261, 275, 276, 294, 303, 405, 424, 436, 441, 443, 447, 467, 474, 477, 481, 484, 508], "ζ = 1/4*": [51, 53, 73, 81, 93, 93, 115, 126, 128, 152, 154, 155, 172, 201, 207, 218, 219, 224, 261, 265, 273, 282, 288, 309, 404, 425, 436, 441, 441, 449, 468, 476, 478, 484, 484, 507], "ζ = 1/2": [73, 74, 82, 86, 92, 102, 109, 113, 115, 152, 155, 166, 170, 196, 202, 210, 214, 230, 260, 268, 280, 281, 284, 314, 402, 425, 434, 440, 441, 450, 469, 478, 480, 484, 486, 505]}, "(0, ζ, 0)": {"ζ = 0": [0, 0, 0, 79, 91, 115, 119, 128, 130, 148, 148, 150, 182, 206, 208, 220, 223, 238, 258, 260, 275, 276, 294, 303, 405, 427, 436, 441, 443, 447, 467, 475, 477, 479, 484, 508], "ζ = 1/4*": [26, 30, 53, 73, 78, 112, 122, 127, 130, 145, 150, 166, 180, 199, 209, 216, 229, 240, 253, 258, 274, 274, 295, 302, 409, 425, 437, 441, 442, 446, 469, 474, 478, 479, 487, 503], "ζ = 1/2": [51, 51, 57, 57, 91, 91, 124, 124, 139, 139, 170, 170, 182, 182, 212, 212, 241, 241, 247, 247, 274, 274, 298, 298, 418, 418, 439, 439, 444, 444, 472, 472, 478, 478, 494, 494]}, "(0, 0, ζ)": {"ζ = 0": [0, 0, 0, 79, 91, 115, 119, 128, 130, 148, 148, 150, 184, 207, 208, 220, 223, 225, 258, 260, 275, 279, 294, 303, 405, 424, 436, 441, 443, 447, 467, 474, 477, 482, 484, 508], "ζ = 1/4*": [49, 51, 76, 84, 99, 107, 128, 130, 136, 140, 151, 156, 184, 199, 199, 221, 229, 236, 254, 262, 272, 287, 290, 300, 406, 422, 433, 442, 445, 447, 469, 473, 478, 482, 484, 502], "ζ = 1/2": [71, 79, 87, 90, 114, 117, 124, 132, 134, 138, 148, 174, 184, 189, 192, 220, 238, 245, 250, 251, 281, 285, 293, 298, 408, 420, 431, 444, 446, 448, 466, 477, 477, 483, 484, 494]}}, "density_of_states": {"bin_width_cm-1": 40, "percent_of_modes": [0, 7, 11, 12, 9, 9, 11, 7, 0, 0, 9, 16, 8]}, "mean_frequency_cm-1": 271, "mean_frequency_by_element_cm-1": {"Ho": 104, "P": 304}, "debye_temperature_of_the_mean_frequency_K": 520, "widest_gap_cm-1": 88, "branch_groups": [{"branches": 24, "range_cm-1": [0, 314], "kinetic_energy_percent": {"P": 75, "Ho": 25}}, {"branches": 6, "range_cm-1": [402, 454], "kinetic_energy_percent": {"P": 100}}, {"branches": 6, "range_cm-1": [466, 508], "kinetic_energy_percent": {"P": 100}}], "zero_point_energy_meV_per_atom": 50.4, "vibrational_free_energy_meV_per_atom": {"50 K": 50, "100 K": 48, "200 K": 35, "298 K": 14, "600 K": -91, "1000 K": -287}, "vibrational_entropy_J_per_K_mol_atoms": {"50 K": 2.0, "100 K": 7.0, "200 K": 16.9, "298 K": 24.7, "600 K": 40.7, "1000 K": 53.0}, "isochoric_heat_capacity_J_per_K_mol_atoms": {"50 K": 4.4, "100 K": 10.5, "200 K": 17.9, "298 K": 21.1, "600 K": 23.9, "1000 K": 24.5}, "isochoric_specific_heat_at_298_K_J_per_g_K": 0.396, "mean_on_site_force_constant_N_per_m": {"Ho": 126, "P": 203}, "rms_displacement_along_one_axis_at_298_K_Å": {"Ho": 0.078, "P": 0.083}, "rms_displacement_along_one_axis_at_0_K_Å": {"Ho": 0.034, "P": 0.049}, "rms_displacement_by_axis_at_298_K_Å": {"Ho": {"a": 0.086, "b": 0.075, "c": 0.074}, "P": {"a": 0.085, "b": 0.08, "c": 0.081}}}, "ground_state": {"method": "r²SCAN", "program": "our DFT code", "energy_above_hull_meV_per_atom": 0, "magnetic_order_without_4f_moments": "none"}, "notes_on_the_results": {"notes": ["The optical frequencies at Γ are without the shift of the longitudinal modes, which takes none above the highest.", "The zone's boundary is listed only where a wave doubles the cell. The softest mode there has 58% of its kinetic energy on Ho and 42% on P.", "The remaining notes are on the crystal's structure and ground state.", "In r²SCAN, a gap as narrow as this crystal's is often half the real one, or less."]}, "run_times": {"this_property": ["Our DFT code, r²SCAN single point, 87 runs: from 10 s (12 atoms, 256 k-points) to 46 s (24 atoms, 128 k-points) on 16 vCPUs (AMD EPYC), summing to 42 min.", "Our DFT code, r²SCAN DFPT permittivity and Born charges with their ground state (12 atoms, 108 k-points, 192-point k-mesh for the field's response in a reduced basis, 1,320-point k-mesh for the sum of the electric susceptibility): 2.1 min on 16 vCPUs (AMD EPYC).", "phonopy, phonon spectrum and thermal properties from given force constants (12 atoms): 5 s on 4 vCPUs (Intel Xeon).", "phonopy, phonon density of states from given force constants (12 atoms): 2 s on 4 vCPUs (Intel Xeon).", "phonopy, phonon dispersion from given force constants (12 atoms): 2 s on 4 vCPUs (Intel Xeon).", "Together these used 12 vCPU-hours."]}}